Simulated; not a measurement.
{"formula": "BaCu4P2", "space_group": "R-3m", "property": "band gap", "method": {"name": "HSE06, without phonons or spin–orbit coupling", "program": "dft", "known_error": "In our tests HSE06 closed several narrow gaps, of up to 0.3 eV, and an optical one of 0.75 eV. A zero can also be false where the real crystal has a lower symmetry."}, "values": {"band_gap_eV": 0.0}, "structure": {"cell": {"a": 4.058, "c": 24.441}, "sites": [["Ba", "3a", 0, 0, 0], ["Cu", "6c", 0, 0, 0.1448], ["Cu", "6c", 0, 0, 0.4389], ["P", "6c", 0, 0, 0.2403]], "relaxed_in": "r²SCAN", "starting_structure": "a calculated one, made by putting other elements into a structure from the Materials Project or the Crystallography Open Database and relaxing it with the learned potential PET-OMat"}, "ground_state": {"method": "r²SCAN", "program": "dft", "energy_above_hull_meV_per_atom": 46, "band_gap_eV": 0.0, "magnetic_order": "none"}, "notes_on_the_results": {"notes": ["The remaining notes are on the crystal's structure and ground state.", "The crystal lies 46 meV per atom above another structure of this formula, one from OQMD in space group Cmmm."]}, "run_times": {"this_property": ["HSE06 single point with band energies (7 atoms, 196 k-points, bands at 1 k-point): 13 s on 16 vCPUs (Intel Xeon 6975P-C)."]}}